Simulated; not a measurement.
{"material": "amorphous ZnSnO₃", "defect": "electrons trapped by the film itself, singly and as a closed-shell pair", "method": "These results are calculated by density functional theory, in the hybrid HSE06 unless a key names another functional. The film is modelled by 6 periodic cells, with no surface, which were chosen from 8 for a low energy and a wide gap. First the learned potential PET-MAD-S 1.6 quenched them from the melt at about 60 K/ps, with springs to keep hot anions from pairing. r²SCAN then aged each by keeping whichever of over 100 local disturbances lowered it, and r²SCAN+rVV10 relaxed it to zero stress. Plain r²SCAN then relaxed its atoms once more. Each site is one cell, with the deepest trap that was found in it at each charge. A pair can lie elsewhere than a single carrier, or switch several bonds, so U needn't be one trap's. Our plane-wave PAW DFT code relaxed each charge at fixed volume and spin, first in r²SCAN (500 eV) from distorted starts and from the neighbouring charges' structures, and then in HSE06 (450 eV) from the best of those, at the k-point (¼, ¼, ¼), with Γ too for the band edges. Spin–orbit coupling and zero-point motion are left out. Charged cells have Kumagai and Oba's correction, and vertical levels that of Gake et al., both in our own code, with the film's dielectric constants from perturbation theory in r²SCAN, at Γ in one to three of its cells.", "known_error": "In our tests, mostly on vacancies, H and main-group guests in oxides and nitrides, a site's thermodynamic level in HSE06 moved by 0.05 eV in VASP at the same structures (root mean square), by 0.2 in a cell four times as large, and by 0.2 with 60% more starts, which moved a mean of six sites by 0.1. Most hardly moved, and a few by 1 eV or more. Those starts moved HSE06's vertical levels by 0.4 eV, and formation energies in both HSE06 and r²SCAN by 0.2, apart from two sites in Si₃N₄. Where we compared them, HSE06's gaps of such cells lay from about 1.5 eV under measured ones (SiO₂ and AlN) to about 1 over (Nb₂O₅), so whether a level near an edge is in a real film's gap isn't settled.", "check_against_measurements": "In HSE06, eleven vertical levels in amorphous oxides were 0.9 eV from measured absorption, photoemission and detrapping energies (root mean square), which misses our bar of 0.6, though an absorption also has the attraction that these leave out. The error in a change was 1.2 eV, against 2.1 for predicting none. HSE06's thermodynamic levels in two silicate glasses failed against redox potentials in melts: under 80% of pairs were in order, and changes were worse than predicting none. A melt compensates each charge and these cells don't, and the errors follow the defect's charge, by about 1 eV for each unit.", "definitions": "A level is the Fermi level at which two relaxed charges are equal in energy, whatever barrier lies between them. A vertical level keeps the atoms of its first charge, and has no attraction between electron and hole. Each method's edges are its own highest filled and lowest empty levels of the same cell with nothing added. They can be tail states, and they and the film's own traps can lie on the miscoordinated atoms that a fast quench leaves. U is the level at which a charge gains an electron less that at which it loses one. A carrier counts as spread if under about half of it lies in a sphere of 15 atoms' volume. So small a cell can't hold a shallow, hydrogen-like state. A state with no unpaired electron is spin-restricted. Each method has its own state of each charge, which is the lowest that it found, except that one with a spread carrier has to be 0.7 eV lower to count. Charges that weren't tried can be lower, as the film itself can trap further carriers. A bond is any contact within 0.45 Å of the covalent radii's sum that no third atom bridges at over 80°.", "charges_tried": ["0", "−1", "−2"], "sites": 6, "levels": [{"charges": "0/−1", "above_valence_edge_in_hse06_ev": null, "below_conduction_edge_in_hse06_ev": null, "above_valence_edge_by_site_in_hse06_ev": [null, null, null, null, null, null], "notes_on_hse06": ["At all 6 sites there is no value, as a carrier is spread over the cell at charge −1."]}, {"charges": "−1/−2", "above_valence_edge_in_hse06_ev": null, "below_conduction_edge_in_hse06_ev": null, "above_valence_edge_by_site_in_hse06_ev": [null, null, null, null, null, null], "notes_on_hse06": ["At 5 of the 6 sites there is no value, as a carrier is spread over the cell at charge −1 and −2.", "At 1 of the 6 sites there is no value, as a carrier is spread over the cell at charge −1."]}, {"charges": "0/−2", "above_valence_edge_in_hse06_ev": {"mean": 3.18, "sites": 1}, "below_conduction_edge_in_hse06_ev": {"mean": -0.51, "sites": 1}, "above_valence_edge_by_site_in_hse06_ev": [null, null, null, null, null, 3.18], "above_valence_edge_in_r2scan_ev": {"mean": 2.23, "sites": 1}, "notes_on_hse06": ["At 5 of the 6 sites there is no value, as a carrier is spread over the cell at charge −2.", "At 1 of the 6 sites it lies above the conduction edge, so charge −2 is at best metastable."]}], "vertical_levels": [{"from_charge": "−2", "to_charge": "−1", "above_valence_edge_in_hse06_ev": {"mean": 1.88, "sites": 1}, "below_conduction_edge_in_hse06_ev": {"mean": 0.78, "sites": 1}, "above_valence_edge_by_site_in_hse06_ev": [null, null, null, null, null, 1.88], "notes_on_hse06": ["At 5 of the 6 sites there is no value, as a carrier lay away from the defect, the orbital nearest the gap wasn't the defect's, the changed state wasn't found on it, or a calculation failed. The mean leaves such sites out."]}], "states_in_hse06": [{"charge": "0", "sites_where_it_is_the_lowest_of_the_charges_tried_somewhere_in_the_gap": 6, "sites_by_unpaired_electrons": {"0": 6}}, {"charge": "−1", "sites_by_where_its_carriers_lie": {"some spread over the cell": 6}, "sites_where_it_is_the_lowest_of_the_charges_tried_somewhere_in_the_gap": 0}, {"charge": "−2", "sites_by_where_its_carriers_lie": {"some spread over the cell": 5, "bound": 1}, "sites_where_it_is_the_lowest_of_the_charges_tried_somewhere_in_the_gap": 0, "sites_by_unpaired_electrons": {"0": 1}}], "film": {"cells": 6, "atoms_in_a_cell": {"O": 63, "Sn": 21, "Zn": 21}, "atoms_of_all_its_cells_by_number_of_bonds_in_r2scan": {"O": {"2": 3, "3": 251, "4": 124}, "Sn": {"4": 1, "5": 35, "6": 90}, "Zn": {"3": 5, "4": 87, "5": 31, "6": 3}}, "density_in_r2scan_rvv10_g_per_cm3": 6.31, "static_dielectric_constant_in_r2scan": 15.21, "electronic_dielectric_constant_in_r2scan": 4.31, "gap_in_hse06_ev": 2.5, "gap_in_r2scan_ev": 1.29}, "run_times": ["a batch of r²SCAN relaxations in our DFT code, 44 runs (105 atoms): 14 to 687 s each on 16 vCPUs (AMD EPYC).", "a batch of r²SCAN single points in our DFT code, 6 runs (105 atoms): 11 to 14 s each on 16 vCPUs (AMD EPYC).", "a batch of HSE06 relaxations in our DFT code, 26 runs (105 atoms): 92 to 1,907 s each on 16 vCPUs (AMD EPYC, Intel Xeon).", "a batch of HSE06 single points in our DFT code, 7 runs (105 atoms): 33 to 214 s each on 16 vCPUs (AMD EPYC)."]}